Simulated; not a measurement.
{"formula": "MnInCrS4", "space_group": "Imma", "property": "lattice thermal conductivity", "of": {"temperature_K": 300}, "method": {"name": "the phonons' Boltzmann equation with three-phonon, four-phonon and isotope scattering but none by spins, and wave-like tunnelling between branches, on forces from r²SCAN", "program": "The DFT code, phono3py 4.13 and FourPhonon 1.3, with our own scripts for the force constants", "known_error": "In our test of r²SCAN near 300 K on 44 crystals that are bonded in three dimensions, it lay typically 13% above single crystals' measured values and 50% above polycrystals', and one in ten was off by a factor of 2. None of those was a metal or a magnet, or held hydrogen."}, "notes": ["The crystal is taken as perfectly ordered, and any mixing of its elements on one kind of site, as in a solid solution, would usually lower the conductivity, and greatly if their masses differ widely.", "The conductivity is a mean over directions, for the perfect lattice as it is at 0 K, whether or not that survives to this temperature.", "The force constants were fitted to the forces in 50 randomly displaced supercells, with Born charges found by perturbation theory with PBEsol+U, on the crystal as relaxed in that, with a U of 2.8 eV on Cr and 3.9 eV on Mn.", "The forces are those of the antiferromagnetic state that was calculated, at 0 K. Heat that the spins carry is left out, and so is their scattering of phonons. That scattering would lower the lattice's part, above all where the spins are disordered. In our test at 300 K, MnF₂, MnO and MnTe, and NiO and Fe₂O₃ with a U, came out at 0.7 to 1.4 times their measured conductivities, but Cr₂O₃ at 3.4 times.", "The strongest bonds set the cubic forces' share, which says little of a loosely held atom.", "The carriers' medians are weighted by the heat that each mode carries, and that of the free path needn't be the product of the other two. These medians follow whichever modes still carry the heat, so more scattering can raise them.", "Branches are counted from the lowest at each wavevector.", "The phonons' mesh has 630 wavevectors, and a listed mode's share of the heat is that of all its equivalent wavevectors together. The modes nearest Γ also stand for the longer waves that the mesh misses, so their shares, and those of the lowest frequencies, depend on the mesh.", "Tunnelling between branches is in the conductivity, and is left out of the shares of the heat and of the medians.", "An element's sites are numbered in the order in which the structure lists them.", "The heat capacity and the diffusivity too are the vibrations' alone.", "Wavevectors q are in the reciprocal axes of the conventional cell.", "The remaining notes are on the crystal's structure and ground state.", "r²SCAN can choose the wrong magnetic order, or give one to a crystal that really has none."], "caution": "The crystal's structure or ground state is in some doubt; see the notes after the results.", "values": {"conductivity_W_per_m_K": 8.7, "conductivity_by_axis_W_per_m_K": {"a": 9.8, "b": 8.2, "c": 8.3}, "isotopically_pure_conductivity_W_per_m_K": 8.8, "conductivity_in_100_nm_grains_W_per_m_K": 3.9, "conductivity_by_axis_within_one_100_nm_grain_W_per_m_K": {"a": 4.4, "b": 3.8, "c": 3.4}, "frequency_below_which_heat_is_carried_in_100_nm_grains_cm-1": {"50%": 62, "90%": 203}, "percent_of_heat_by_the_lowest_three_branches_in_100_nm_grains": 58, "lattice_thermal_diffusivity_mm2_per_s": 4.7, "isochoric_heat_capacity_MJ_per_m3_K": 1.85, "heat_carriers": {"median_free_path_nm": 160, "median_speed_km_per_s": 2.8, "median_lifetime_ps": 47, "percent_of_heat_capacity_that_carries_half_the_heat": 0.38}, "frequency_below_which_heat_is_carried_cm-1": {"50%": 41, "90%": 127}, "percent_of_heat_by_frequency_cm-1": {"0 to 20": 6, "20 to 40": 42, "40 to 60": 26, "60 to 80": 8, "80 to 100": 4, "100 to 120": 3, "120 to 140": 2, "140 to 160": 1, "160 to 180": 1, "180 to 200": 1, "over 200": 5}, "percent_of_heat_by_branch": {"1": 24, "2": 36, "3": 21, "4": 3, "5": 3, "6": 1, "7 to 42": 13}, "modes_that_carry_the_most_heat": [{"branch": 2, "at": "q = (1/9, 0, 0)", "equivalent_wavevectors": 2, "frequency_cm-1": 16, "speed_km_per_s": 3.2, "lifetime_ps": 460, "percent_of_heat": 3.6}, {"branch": 3, "at": "q = (1/9, 0, 0)", "equivalent_wavevectors": 2, "frequency_cm-1": 28, "speed_km_per_s": 5.4, "lifetime_ps": 160, "percent_of_heat": 3.5}, {"branch": 2, "at": "q = (1/9, 1/7, 1/5)", "equivalent_wavevectors": 8, "frequency_cm-1": 32, "speed_km_per_s": 3.0, "lifetime_ps": 120, "percent_of_heat": 3.3}, {"branch": 3, "at": "q = (0, 1/7, 0)", "equivalent_wavevectors": 2, "frequency_cm-1": 36, "speed_km_per_s": 5.5, "lifetime_ps": 96, "percent_of_heat": 3.2}, {"branch": 1, "at": "q = (1/9, 1/7, 0)", "equivalent_wavevectors": 4, "frequency_cm-1": 25, "speed_km_per_s": 3.1, "lifetime_ps": 180, "percent_of_heat": 3.1}, {"branch": 2, "at": "q = (0, 0, 1/5)", "equivalent_wavevectors": 2, "frequency_cm-1": 20, "speed_km_per_s": 3.1, "lifetime_ps": 290, "percent_of_heat": 3.1}, {"branch": 3, "at": "q = (1/9, 0, 1/5)", "equivalent_wavevectors": 4, "frequency_cm-1": 45, "speed_km_per_s": 5.4, "lifetime_ps": 58, "percent_of_heat": 2.8}, {"branch": 2, "at": "q = (0, 1/7, 0)", "equivalent_wavevectors": 2, "frequency_cm-1": 20, "speed_km_per_s": 3.1, "lifetime_ps": 270, "percent_of_heat": 2.8}], "heat_capacity_weighted_anharmonic_linewidth_percent_of_frequency": 1.2, "cubic_forces_at_classical_thermal_displacements_percent_of_harmonic": 18, "four_phonon_percent_of_heat_carrying_phonons_scattering": 6, "tunnelling_percent_of_conductivity": 2}, "structure": {"cell": {"a": 7.292, "b": 7.422, "c": 10.474}, "sites": [["Mn", "4e", 0, 0.25, 0.6264], ["In", "4a", 0, 0, 0], ["Cr", "4c", 0.25, 0.25, 0.25], ["S", "8h", 0, 0.0265, 0.2493], ["S", "8i", 0.2462, 0.25, 0.0189]], "relaxed_in": "r²SCAN", "starting_structure": "a calculated one from the Materials Project"}, "ground_state": {"method": "r²SCAN", "program": "dft", "energy_above_hull_meV_per_atom": 23, "magnetic_order": "antiferromagnetic"}, "notes_on_the_results": {"notes": ["The conductivity would be 6% higher without four-phonon scattering, and unchanged in the relaxation-time approximation.", "Our own correction for the longest sound waves, which phono3py's mesh samples poorly, gives 17% of the conductivity.", "The grains' walls are taken to scatter every phonon. The conductivity in grains includes 0.20 W/(m K) of tunnelling, which was calculated again with the walls' scattering added to the modes' widths. The values by axis within one grain include tunnelling.", "By the fitted force constants, the lowest optical mode at Γ is 68 cm⁻¹, moving the atoms mostly along a, with 83% of its kinetic energy on In and 15% on S (13% on S2); and the lowest mode of the waves that double the cell, at q = (1/2, 0, 1/2), is 50 cm⁻¹, moving the atoms mostly along b, with 69% of its kinetic energy on In and 24% on S (19% on S2). A mode can be low because its atoms are heavy, so these shares needn't show which atom is held most loosely.", "A separate calculation of its harmonic spectrum, by frozen waves, found no imaginary mode at its own wavevectors.", "The remaining notes are on the crystal's structure and ground state.", "Without a U, the gap in r²SCAN of a compound with moments on an open d shell can be several times too narrow."]}, "run_times": {"this_property": ["Drawing of randomly displaced supercells: 2 s on 4 vCPUs (Intel Xeon).", "r²SCAN single point, 54 runs (spin-polarised): from 31 s (84 atoms, 4 k-points) to 2.9 min (140 atoms, 9 k-points) on 16 vCPUs (AMD EPYC), summing to 64 min.", "PBEsol+U single point (28 atoms, 24 k-points, spin-polarised): 25 s on 4 vCPUs (AMD EPYC).", "PBEsol+U single point (28 atoms, 72 k-points, spin-polarised): 16 s on 16 vCPUs (AMD EPYC).", "PBEsol+U relaxation (28 atoms, 24 k-points, spin-polarised, 5 steps): 15 s on 16 vCPUs (AMD EPYC).", "PBEsol+U single point with band energies, 3 runs (28 atoms, 72 k-points, spin-polarised): from 26 s (bands at 17 k-points) to 44 s (bands at 44 k-points) on 16 vCPUs (AMD EPYC), summing to 1.7 min.", "PBEsol+U DFPT permittivity and Born charges with their ground state (28 atoms, 36 k-points, further k-points of its own for the field's response, spin-polarised): 3.4 min on 16 vCPUs (AMD EPYC).", "phono3py and FourPhonon, phonon Boltzmann transport with three-phonon scattering and randomly sampled four-phonon processes, after a fit of force constants to given forces (14 atoms, 630 three-phonon q-points): 4.3 min on 16 vCPUs (AMD EPYC).", "Together these used 20 vCPU-hours."]}}